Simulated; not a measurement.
{"formula": "CsErS2", "space_group": "P6_3/mmc", "property": "electric field gradients and quadrupole couplings", "method": {"name": "r²SCAN+rVV10", "program": "our DFT code", "known_error": "In our tests on 74 crystals, 83 quadrupole couplings of various elements lay typically 10% from the measured ones, and within 25% four times in five, though small ones can be far off."}, "notes": ["The gradients are for atoms at rest. Vzz is the tensor's principal value of largest size. A coupling is the size of eQVzz/h, for the isotope's tabulated quadrupole moment Q (Stone, IAEA, INDC(NDS)-0833, 2021).", "Any hyperfine field from the 4f moments of Er is left out.", "The remaining notes are on the crystal's structure and ground state.", "Er is calculated as trivalent, with its 4f electrons held in the core, so their moment and levels are left out. Its PAW file is pslibrary's, regenerated with an added f projector that was set by agreement with VASP.", "The gap in r²SCAN+rVV10 is usually too narrow, but the 4f levels that are left out, above all Pr's and Tb's, can really lie inside a wide gap, and make the real one narrower still."], "structure": {"cell": {"a": 4.014, "c": 15.987}, "sites": [["Cs", "2c", "1/3", "2/3", 0.25], ["Er", "2a", 0, 0, 0], ["S", "4f", "1/3", "2/3", 0.5909]], "relaxed_in": "r²SCAN+rVV10", "starting_structure": "a calculated one from the Open Quantum Materials Database"}, "values": {"sites": {"Cs": {"Vzz_1e21_V_per_m2": -19.1, "asymmetry": 0.0, "isotope": "133Cs", "quadrupole_coupling_size_MHz": 1.58, "highest_NQR_line_MHz": 0.339}, "Er": {"Vzz_1e21_V_per_m2": null}, "S": {"Vzz_1e21_V_per_m2": -0.28, "asymmetry": 0.0, "Vzz_axis": "along c", "isotope": "33S", "quadrupole_coupling_size_MHz": 0.468, "highest_NQR_line_MHz": 0.234}}}, "ground_state": {"method": "r²SCAN+rVV10", "program": "our DFT code", "energy_above_hull_meV_per_atom": 0, "magnetic_order_without_4f_moments": "none"}, "notes_on_the_results": {"notes": ["In 10²¹ V/m², Vzz comes out as +4.73 (asymmetry 0.00) at Er. That isn't given as a value, since the 4f electrons are frozen as a round shell, which leaves out their own gradient.", "By Löwdin's projections, S's p orbital along the axis of Vzz holds 1.58 electrons, and the two across it 1.60 each on average. These counts move charge from anions to cations, so they compare only between sites with like neighbours, and to about 0.03 electron. In our tests an imbalance of under 0.2 electron followed the gradient poorly."]}, "run_times": {"this_property": ["Our DFT code, r²SCAN+rVV10 single point with electric field gradients (8 atoms, 243 k-points): 11 s on 4 vCPUs (AMD EPYC).", "Our DFT code, r²SCAN+rVV10 single point (8 atoms, 243 k-points): 14 s on 4 vCPUs (AMD EPYC).", "Together these used 1.7 vCPU-minutes."]}}